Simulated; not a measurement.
{"formula": "NaPdBr5", "space_group": "C2/c", "property": "band gap", "method": {"name": "HSE06, without phonons or spin–orbit coupling, but for the values that name the coupling", "program": "dft", "known_error": "In our tests on nine compounds of Pd, Pt or Ir without moments, none an oxide, fluoride or chloride, HSE06 missed the measured gap by 0.3 eV on average, either way."}, "notes": ["The change that spin–orbit coupling makes to the gap is from HSE06 made self-consistent with it.", "Coordinates of k are in the reciprocal axes of the conventional cell."], "values": {"band_gap_eV": 0.46, "gap_type": "indirect", "valence_top_at": "Γ", "conduction_bottom_at": "zone-boundary point k = (0, 1, 0)", "least_direct_gap_eV": 0.54, "least_direct_gap_at": "Γ", "band_gap_with_spin_orbit_eV": 0.39, "least_direct_gap_with_spin_orbit_eV": 0.48}, "structure": {"cell": {"a": 8.222, "b": 11.351, "c": 8.904, "beta": 112.56}, "sites": [["Na", "4e", 0, 0.3758, 0.25], ["Pd", "4a", 0, 0, 0], ["Br", "4e", 0, 0.099, 0.25], ["Br", "8f", 0.121, 0.1934, 0.6211], ["Br", "8f", 0.1966, 0.4249, 0.9393]], "relaxed_in": "r²SCAN+rVV10", "starting_structure": "a calculated one from the Alexandria database"}, "ground_state": {"method": "r²SCAN+rVV10", "program": "dft", "energy_above_hull_meV_per_atom": 62, "band_gap_eV": 0.06, "magnetic_order": "none"}, "run_times": {"this_property": ["HSE06 single point with band energies, 6 runs (14 atoms): from 24 s (12 k-points, bands at 9 k-points) to 65 s (45 k-points, bands at 5 k-points) on 16 vCPUs (Intel Xeon), summing to 4.2 min.", "HSE06 single point, 3 runs (14 atoms): from 17 s (3×3×3 k-mesh) to 47 s (12 k-points) on 16 vCPUs (Intel Xeon), summing to 93 s.", "r²SCAN+SOC single point with band energies (14 atoms, 84 k-points, with a search for the band edges over many further k-points): 31 s on 16 vCPUs (Intel Xeon).", "HSE06+SOC single point with band energies, 2 runs (14 atoms, 3×3×3 k-mesh): 91 s (bands at 1 k-point) and 2.1 min (bands at 5 k-points) on 32 vCPUs (Intel Xeon).", "r²SCAN single point (14 atoms, 24 k-points): 11 s on 4 vCPUs (Intel Xeon).", "r²SCAN single point (14 atoms, 294 k-points): 19 s on 16 vCPUs (Intel Xeon).", "r²SCAN single point with band energies, 2 runs (14 atoms, 120 k-points): 15 s (bands at 54 k-points) and 20 s (bands at 175 k-points) on 16 vCPUs (Intel Xeon).", "Together these used 3.9 vCPU-hours."]}}